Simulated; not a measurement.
{"formula": "La3AgN", "space_group": "Pnma", "property": "electric field gradients and quadrupole couplings", "method": {"name": "r²SCAN+rVV10", "program": "dft", "known_error": "In our tests on 74 crystals, 83 quadrupole couplings of various elements lay typically 10% from the measured ones, and within 25% four times in five, though small ones can be far off."}, "notes": ["The gradients are for atoms at rest. Vzz is the tensor's principal value of largest size. A coupling is the size of eQVzz/h, for the isotope's tabulated quadrupole moment Q (Stone, IAEA, INDC(NDS)-0833, 2021). A site's number counts its element's sites in the structure's order."], "caution": "Some of these results are doubtful; see the notes after them.", "values": {"sites": {"La1": {"Vzz_1e21_V_per_m2": -20.8, "asymmetry": 0.36, "isotope": "139La", "quadrupole_coupling_size_MHz": 104, "highest_NQR_line_MHz": 21.9}, "La2": {"Vzz_1e21_V_per_m2": -23.3, "asymmetry": 0.28, "isotope": "139La", "quadrupole_coupling_size_MHz": 116, "highest_NQR_line_MHz": 24.7}, "Ag": {"Vzz_1e21_V_per_m2": 0.7, "asymmetry": 0.85}, "N": {"Vzz_1e21_V_per_m2": -0.73, "asymmetry": 0.08, "Vzz_axis": "at 16° to its shortest bond (to La)", "isotope": "14N", "quadrupole_coupling_size_MHz": 0.361, "highest_NQR_line_MHz": 0.278}}}, "structure": {"cell": {"a": 7.242, "b": 10.09, "c": 7.047}, "sites": [["La", "4c", 0.0205, 0.25, 0.0902], ["La", "8d", 0.2203, 0.0443, 0.7123], ["Ag", "4c", 0.4596, 0.25, 0.9803], ["N", "4a", 0, 0, 0]], "relaxed_in": "r²SCAN+rVV10", "starting_structure": "a guess, made by putting other elements into another crystal's structure, and relaxing or resizing it with learned potentials"}, "ground_state": {"method": "r²SCAN+rVV10", "program": "dft", "energy_above_hull_meV_per_atom": 0, "magnetic_order": "none"}, "notes_on_the_results": {"notes": ["Among the atoms of N, Vzz lies along 4 different directions.", "By Löwdin's projections, N's p orbital along the axis of Vzz holds 1.39 electrons, and the two across it 1.37 each on average. These counts move charge from anions to cations, so they compare only between sites with like neighbours, and to about 0.03 electron. In our tests an imbalance of under 0.2 electron followed the gradient poorly.", "At La1, La2 and Ag, a coarser mesh of k-points may change the gradient by up to a quarter, or by 0.04 × 10²¹ V/m² where it is small.", "Where the asymmetry is near 1, Vzz's sign and axis say little.", "The remaining notes are on the crystal's structure and ground state.", "Learned potentials relaxed some other structures of this formula and put them higher, and DFT didn't calculate them, so one may still be lower."]}, "run_times": {"this_property": ["r²SCAN+rVV10 single point with electric field gradients, 2 runs (20 atoms): 35 s (200 k-points) and 65 s (392 k-points) on 16 vCPUs (Intel Xeon).", "r²SCAN+rVV10 single point (20 atoms, 200 k-points): 20 s on 16 vCPUs (AMD EPYC).", "Together these used 32 vCPU-minutes."]}}